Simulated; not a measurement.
{"formula": "K2NaNpO4", "space_group": "P2/m", "property": "Bader charges", "method": {"name": "r²SCAN+U (U = 1 eV on Np), with Bader's analysis of the density", "program": "our DFT code", "known_error": "In our tests on over 100 crystals, our DFT code's and VASP's mean charges of an element differed by 0.01 e in the median, and by about 0.3 e at most, in perchlorates, where our DFT code's match a calculation with all the electrons."}, "notes": ["Sites are numbered by element in the order of the structure's list, and are given only where an element's atoms differ by 0.05 e or more.", "A Bader charge is not an oxidation state: in a salt it's usually smaller, and in an alloy it also counts how the atoms share the space.", "Our own script averages the atoms' charges, and gives any maximum of the density on a bond between two like atoms of a non-metal or metalloid to those atoms.", "The values leave out spin–orbit coupling.", "The remaining notes are on the crystal's structure and ground state.", "The ground state's moments on neptunium are the spins alone, without the orbital moments that spin–orbit coupling brings. The real moments on neptunium, and their order, may be quite different, or they may vanish.", "With spin–orbit coupling a gap in r²SCAN+U is usually too narrow, so it needn't be nearer the real one than the gap without.", "r²SCAN+U can choose the wrong magnetic order, or give one to a crystal that really has none."], "caution": "The crystal's structure or ground state is in some doubt; see the notes after the results.", "structure": {"cell": {"a": 5.909, "b": 3.538, "c": 6.419, "beta": 107.78}, "sites": [["K", "1a", 0, 0, 0], ["K", "1e", 0.5, 0.5, 0], ["Na", "1f", 0, 0.5, 0.5], ["Np", "1g", 0.5, 0, 0.5], ["O", "2m", 0.2866, 0, 0.6859], ["O", "2n", 0.2879, 0.5, 0.3066]], "relaxed_in": "r²SCAN+U (U = 1 eV on Np)", "starting_structure": "a calculated one from the Alexandria database"}, "values": {"mean_charges_e": {"K": 0.82, "Na": 0.87, "Np": 2.58, "O": -1.27}, "charges_of_unlike_sites_e": {"O1": -1.21, "O2": -1.34}, "mean_basin_volumes_Å3": {"K": 18.9, "Na": 8.4, "Np": 15.8, "O": 16.5}}, "ground_state": {"method": "r²SCAN+U", "program": "our DFT code", "energy_above_hull_meV_per_atom": 0, "magnetic_order": "ferromagnetic", "kind_of_order_is_decided_in_this_method": false}, "notes_on_the_results": {"notes": ["The remaining notes are on the crystal's structure and ground state.", "The magnetic order is undecided, since the lowest states are too close to rank with confidence."]}, "run_times": {"this_property": ["Our DFT code, r²SCAN+U single point with Bader charges (8 atoms, 288 k-points, spin-polarised): 2.1 min on 4 vCPUs (Intel Xeon)."]}}